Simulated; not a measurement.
{"material": "amorphous SiO₂/largely crystalline HfO₂ with an oxide layer of 50% Lu and 50% Yb", "family": "dipole layers between amorphous silica and largely crystalline hafnia", "design": {"dopant": "Lu", "codopant": "Yb", "share": 50}, "added_cations_1e14_per_cm2": {"Lu": 3.63, "Yb": 3.63}, "method": "Learned potentials made this structure. NEP89 quenched the two films, and PET-MAD relaxed them, and then, with every mass set to 25 u, melted the middle of the stack at 5000 K, held it at 3200 K for 4.5 ps, cooled it to 1400 K in 9 ps and then to 100 K, and relaxed it. r²SCAN in VASP at 420 eV (PAW, Γ point, dipole correction) then relaxed it for up to 12 steps, towards 0.12 eV/Å. Atoms tagged 0 stayed where the potentials put them, and those tagged 2 moved as one body. A threshold shift is the vacuum step of a blank, which is the same stack with a layer of HfO₂, less this stack's. The learned potential is poor for open 4f shells, so it melted Lu in place of Yb, and only the DFT relaxation tells the two apart. There Yb is trivalent, with its 4f electrons held in the core, so their levels are left out of the gap. Our DFT code has no PAW file of Eu, Gd or Yb with 4f in the core, so VASP calculated these cells. The undoped ones are our DFT code's.", "check_against_measurements": "This method missed its check: for six elements, differences between mean shifts were 0.32 V off, where 0.25 was allowed and predicting no change gives 0.44. That supports a large change's direction, and not its size. The other quantities are unchecked. No measured shift was compared for Lu. No measured shift was compared for Yb.", "limits": "There is no silicon channel, gate metal or fixed charge, and the layer was put at the interface by hand. The potentials have no explicit long-range electrostatics. PET-MAD's energies favour large dipoles more than r²SCAN's do, so it probably exaggerates differences between layers. The slab's free faces can set its gap. The melt's height is fixed by an assumed volume for each oxide, which the added thickness mostly repeats.", "note": "This is one small glass. Its step scatters from glass to glass by 0.6 to 1.2 V, depending on the layer, so only the mean of many is a prediction. A state's shares are of its weight inside VASP's PAW spheres, and another division would give other shares.", "zero_of_the_shifts": "The blank only adds HfO₂ to HfO₂, which should shift nothing, yet its vacuum step lies 0.26 ± 0.05 V from that of the stack with no layer, for an unknown cause. So the zero of these shifts is unsure by about that much, and those from the blank were mostly more negative than the measured ones.", "threshold_shift_of_all_cells_V": {"mean": -0.288, "standard_error": 0.083, "cells": 128, "mean_from_the_stack_with_no_layer": -0.023}, "r2SCAN": {"vacuum_step_hafnia_less_silica_eV": -2.591, "slab_gap_eV": 3.329, "highest_filled_state_shares": {"O": 0.93, "Si": 0.0, "Hf": 0.03, "Yb": 0.03, "Lu": 0.01}, "lowest_empty_state_shares": {"O": 0.14, "Si": 0.0, "Hf": 0.86, "Yb": 0.0, "Lu": 0.0}, "threshold_shift_V": 1.64, "largest_force_left_eV_per_angstrom": 0.65, "dopants": {"Lu": {"effective_coordination_number": 5.07, "oxygen_bond_angstrom": 2.162, "share_of_its_oxygens_on_Si": 0.42, "share_of_its_oxygens_on_Hf": 0.42}, "Yb": {"effective_coordination_number": 4.71, "oxygen_bond_angstrom": 2.169, "share_of_its_oxygens_on_Si": 0.42, "share_of_its_oxygens_on_Hf": 0.47}}, "Si_O_Si_bridges": 41, "oxygens_on_one_Si": 14, "O_O_bonds": 0}, "structure_from_the_learned_potentials": {"cell_angstrom": [10.5, 10.5, 29.0], "elements": "O O O O Si O O Si O O O Si O O Si O O Si O O O O O O O O O O Si O Si O Si O O Si O Si O O O O Si O Si O O Si O O Si Si Si O O Si O O O O O Si Si O Si Si O Si Si Si O O O O O O O O O O Hf Hf Hf Hf Hf O Hf O O Hf Hf O O O O O O O O Hf O O O Hf Hf O Hf O O Hf Hf O Hf O O Hf O O O O O O Hf O O Hf Hf Hf O O Hf Hf Hf O Hf O O O O O O O O O O Yb O Yb O Lu O O Yb O O O Lu O O Yb O O Lu Lu", "tags": "01000010101100001000110010110110011101110110101010101000111111100011011021212121222121112212122222112212122111122221211112211211211122221111122111111111111111111111", "positions_angstrom": [[1.927, 1.31, 7.599], [7.844, 4.686, 12.827], [3.949, 4.829, 5.828], [0.362, 1.265, 5.478], [1.901, 1.433, 5.966], [4.692, 8.739, 5.344], [8.114, 7.026, 14.034], [2.369, 4.428, 5.958], [0.827, 1.994, 12.757], [0.579, 6.617, 7.402], [10.312, 7.954, 9.792], [6.376, 4.505, 12.089], [9.398, 4.539, 7.179], [5.057, 4.369, 8.028], [8.849, 8.543, 6.024], [2.846, 0.21, 5.452], [9.037, 9.905, 9.953], [0.757, 1.27, 8.715], [10.086, 7.746, 5.302], [2.122, 8.178, 5.823], [9.046, 1.011, 14.791], [9.611, 6.219, 11.747], [7.41, 8.107, 5.391], [7.438, 3.297, 8.404], [5.19, 2.479, 9.803], [5.612, 6.641, 6.637], [4.886, 7.833, 9.427], [5.348, 5.566, 12.744], [5.364, 5.053, 6.598], [0.898, 4.25, 11.812], [4.636, 2.211, 11.32], [6.166, 9.104, 7.462], [8.04, 3.655, 6.927], [4.111, 3.977, 14.507], [0.084, 5.125, 9.505], [8.846, 8.427, 9.205], [9.86, 1.13, 7.911], [8.79, 2.075, 16.017], [4.632, 0.667, 11.753], [0.845, 2.364, 9.928], [2.357, 2.89, 5.404], [7.517, 7.793, 9.897], [8.946, 5.899, 13.2], [6.804, 4.389, 6.116], [1.429, 2.742, 11.421], [1.598, 4.3, 7.413], [3.309, 6.529, 14.139], [5.981, 8.136, 6.154], [5.801, 10.007, 9.708], [1.528, 5.65, 5.203], [5.163, 9.898, 12.628], [9.491, 1.085, 6.324], [6.046, 3.717, 9.177], [8.904, 10.156, 5.872], [3.611, 9.394, 7.65], [0.962, 7.053, 5.884], [5.688, 3.022, 12.279], [1.068, 10.373, 9.517], [10.291, 5.6, 14.129], [3.066, 2.694, 11.403], [6.459, 4.679, 10.447], [6.112, 8.462, 10.336], [4.562, 5.495, 14.206], [8.875, 8.168, 7.598], [4.966, 9.235, 8.541], [0.256, 5.11, 7.917], [9.818, 9.073, 16.356], [0.464, 5.664, 10.997], [3.306, 9.262, 6.05], [0.088, 9.471, 10.438], [0.559, 9.492, 11.972], [8.444, 2.309, 6.104], [2.488, 6.566, 23.735], [2.503, 0.18, 20.21], [2.484, 1.317, 23.738], [9.537, 3.507, 15.783], [5.986, 9.006, 23.794], [4.662, 0.454, 15.674], [4.233, 1.356, 21.784], [1.128, 8.494, 14.402], [9.487, 5.195, 22.263], [4.236, 2.61, 23.368], [0.737, 7.858, 23.365], [9.504, 9.984, 18.08], [7.735, 7.859, 23.365], [8.076, 8.458, 18.862], [0.842, 6.704, 19.622], [0.327, 8.526, 18.988], [7.735, 1.359, 21.783], [0.736, 2.608, 23.366], [2.266, 9.382, 18.572], [2.487, 9.007, 23.797], [6.016, 0.134, 20.134], [0.738, 4.08, 21.977], [0.732, 1.358, 21.782], [2.487, 3.758, 23.795], [9.485, 6.563, 23.736], [7.733, 6.609, 21.781], [9.216, 6.461, 16.501], [7.313, 6.92, 15.87], [5.984, 6.565, 23.735], [9.486, 3.754, 23.789], [7.912, 3.346, 18.727], [2.489, 10.445, 22.268], [6.115, 9.34, 18.422], [5.986, 1.316, 23.738], [5.986, 5.195, 22.264], [0.364, 3.411, 18.839], [0.983, 0.381, 18.168], [7.576, 6.676, 19.588], [4.186, 6.401, 19.709], [7.736, 9.332, 21.978], [5.986, 10.445, 22.268], [9.487, 9.003, 23.789], [5.987, 3.757, 23.792], [7.618, 1.589, 19.635], [4.234, 6.606, 21.778], [4.385, 2.649, 17.671], [2.406, 5.345, 20.127], [5.694, 7.74, 19.512], [6.005, 5.275, 20.114], [4.236, 4.08, 21.978], [4.236, 7.857, 23.365], [2.716, 7.786, 19.673], [2.0, 0.77, 14.98], [7.737, 2.61, 23.366], [0.433, 7.49, 16.038], [4.215, 1.391, 19.537], [4.236, 9.33, 21.979], [7.198, 5.706, 17.802], [0.854, 1.704, 19.671], [5.936, 3.977, 18.27], [9.488, 10.445, 22.266], [0.74, 9.331, 21.979], [2.487, 5.195, 22.265], [7.736, 4.081, 21.976], [5.704, 5.946, 15.325], [2.178, 8.39, 16.831], [5.806, 2.634, 19.796], [4.292, 5.258, 18.104], [9.444, 5.821, 19.881], [9.486, 1.313, 23.738], [0.735, 6.606, 21.781], [2.657, 2.624, 19.638], [0.946, 5.947, 17.752], [3.142, 9.571, 15.261], [4.194, 10.159, 18.28], [2.353, 4.129, 18.062], [9.429, 1.417, 17.356], [9.456, 4.603, 17.7], [6.52, 8.7, 16.479], [7.174, 2.299, 16.131], [6.71, 0.283, 15.467], [6.359, 10.349, 13.551], [9.452, 0.579, 20.031], [3.768, 9.285, 13.245], [2.294, 7.76, 12.753], [1.719, 6.614, 11.171], [1.872, 3.552, 16.083], [0.662, 3.704, 14.371], [5.778, 8.568, 11.874], [7.427, 0.302, 18.05], [0.31, 0.126, 13.859], [3.596, 2.308, 15.595]]}, "structure_after_r2SCAN": {"cell_angstrom": [10.5, 10.5, 29.0], "elements": "O O O O Si O O Si O O O Si O O Si O O Si O O O O O O O O O O Si O Si O Si O O Si O Si O O O O Si O Si O O Si O O Si Si Si O O Si O O O O O Si Si O Si Si O Si Si Si O O O O O O O O O O Hf Hf Hf Hf Hf O Hf O O Hf Hf O O O O O O O O Hf O O O Hf Hf O Hf O O Hf Hf O Hf O O Hf O O O O O O Hf O O Hf Hf Hf O O Hf Hf Hf O Hf O O O O O O O O O O Yb O Yb O Lu O O Yb O O O Lu O O Yb O O Lu Lu", "tags": "01000010101100001000110010110110011101110110101010101000111111100011011021212121222121112212122222112212122111122221211112211211211122221111122111111111111111111111", "positions_angstrom": [[1.927, 1.31, 7.599], [7.792, 4.551, 12.836], [3.949, 4.829, 5.828], [0.362, 1.265, 5.478], [1.901, 1.433, 5.966], [4.692, 8.739, 5.344], [7.846, 6.951, 13.936], [2.369, 4.428, 5.958], [1.04, 1.808, 12.669], [0.579, 6.617, 7.402], [10.296, 7.908, 9.766], [6.325, 4.34, 12.08], [9.398, 4.539, 7.179], [5.057, 4.369, 8.028], [8.849, 8.543, 6.024], [2.846, 0.21, 5.452], [9.044, 9.884, 9.956], [0.757, 1.27, 8.715], [10.086, 7.746, 5.302], [2.122, 8.178, 5.823], [9.506, 1.503, 14.516], [9.508, 6.147, 11.744], [7.41, 8.107, 5.391], [7.438, 3.297, 8.404], [5.206, 2.37, 9.721], [5.612, 6.641, 6.637], [4.87, 7.788, 9.35], [5.261, 5.365, 12.736], [5.364, 5.053, 6.598], [0.711, 4.106, 11.852], [4.615, 2.132, 11.23], [6.166, 9.104, 7.462], [8.04, 3.655, 6.927], [3.782, 3.832, 14.364], [0.03, 5.076, 9.501], [8.822, 8.412, 9.202], [9.86, 1.13, 7.911], [8.637, 2.118, 15.773], [4.414, 0.58, 11.647], [0.859, 2.35, 9.914], [2.357, 2.89, 5.404], [7.507, 7.767, 9.915], [8.785, 5.853, 13.174], [6.804, 4.389, 6.116], [1.486, 2.704, 11.383], [1.598, 4.3, 7.413], [3.287, 6.53, 14.091], [5.981, 8.136, 6.154], [5.797, 9.954, 9.74], [1.528, 5.65, 5.203], [5.008, 9.821, 12.511], [9.491, 1.085, 6.324], [6.029, 3.667, 9.154], [8.904, 10.156, 5.872], [3.611, 9.394, 7.65], [0.962, 7.053, 5.884], [5.709, 2.828, 12.242], [1.085, 10.346, 9.473], [10.081, 5.615, 14.2], [3.108, 2.794, 11.274], [6.411, 4.583, 10.462], [6.061, 8.373, 10.314], [4.37, 5.307, 14.128], [8.875, 8.168, 7.598], [4.966, 9.235, 8.541], [0.256, 5.11, 7.917], [9.321, 9.013, 16.045], [0.355, 5.533, 11.02], [3.306, 9.262, 6.05], [0.105, 9.428, 10.366], [0.63, 9.398, 11.883], [8.444, 2.309, 6.104], [1.917, 6.525, 23.441], [1.966, 0.12, 19.936], [1.913, 1.276, 23.444], [9.217, 3.624, 15.789], [5.415, 8.965, 23.5], [4.545, 0.327, 15.599], [3.662, 1.315, 21.49], [0.854, 8.319, 14.25], [8.916, 5.154, 21.97], [3.665, 2.568, 23.074], [0.166, 7.817, 23.072], [8.99, 9.841, 17.796], [7.164, 7.818, 23.071], [7.516, 8.444, 18.637], [0.31, 6.61, 19.358], [-0.236, 8.408, 18.708], [7.164, 1.318, 21.489], [0.165, 2.567, 23.072], [1.704, 9.282, 18.336], [1.916, 8.966, 23.503], [5.468, 0.077, 19.815], [0.167, 4.039, 21.684], [0.161, 1.316, 21.488], [1.915, 3.716, 23.501], [8.914, 6.522, 23.442], [7.162, 6.567, 21.487], [8.734, 6.468, 16.468], [6.933, 6.818, 15.714], [5.413, 6.524, 23.442], [8.915, 3.713, 23.495], [7.31, 3.225, 18.351], [1.917, 10.404, 21.975], [5.548, 9.294, 18.119], [5.415, 1.275, 23.444], [5.415, 5.154, 21.971], [-0.205, 3.355, 18.642], [0.425, 0.25, 17.921], [6.999, 6.696, 19.358], [3.598, 6.361, 19.434], [7.165, 9.29, 21.684], [5.415, 10.404, 21.974], [8.916, 8.962, 23.495], [5.416, 3.716, 23.498], [7.072, 1.498, 19.294], [3.663, 6.565, 21.485], [3.99, 2.528, 17.432], [1.86, 5.269, 19.872], [5.111, 7.685, 19.186], [5.412, 5.246, 19.876], [3.665, 4.038, 21.684], [3.665, 7.816, 23.072], [2.121, 7.716, 19.482], [1.949, 0.415, 14.994], [7.165, 2.568, 23.072], [-0.009, 7.33, 15.79], [3.681, 1.33, 19.224], [3.665, 9.288, 21.685], [6.704, 5.651, 17.674], [0.265, 1.614, 19.361], [5.353, 3.969, 18.114], [8.917, 10.404, 21.972], [0.169, 9.29, 21.685], [1.915, 5.153, 21.971], [7.164, 4.04, 21.683], [5.501, 5.578, 15.321], [1.721, 8.202, 16.677], [5.271, 2.573, 19.587], [3.706, 5.187, 17.868], [8.88, 5.8, 19.646], [8.915, 1.272, 23.444], [0.164, 6.565, 21.487], [2.103, 2.511, 19.257], [0.465, 5.822, 17.506], [3.183, 9.242, 15.31], [3.611, 10.016, 17.972], [1.8, 4.029, 17.735], [8.947, 1.303, 17.162], [8.879, 4.602, 17.593], [5.906, 8.502, 16.257], [7.059, 2.119, 15.518], [6.5, 0.134, 15.277], [6.292, 10.293, 13.319], [8.878, 0.498, 19.766], [3.665, 9.222, 13.245], [2.176, 7.7, 12.71], [1.636, 6.438, 11.235], [1.527, 3.183, 15.819], [0.258, 3.437, 14.217], [5.584, 8.432, 11.819], [6.9, 0.217, 17.712], [0.37, 0.027, 13.746], [3.319, 2.087, 15.364]]}, "run_times": ["melt and quench of 2 cells with the learned potential PET-MAD, 64 runs (164 atoms): 2,031 to 5,452 s each on 4 vCPUs (AMD EPYC, Intel Xeon).", "r²SCAN relaxation in VASP, 128 runs (164 atoms): 2,058 to 8,592 s each on 16 vCPUs (AMD EPYC, Intel Xeon).", "HSE06 single point in VASP, 4 runs (164 atoms): 1,301 to 2,022 s each on 16 vCPUs (AMD EPYC, Intel Xeon)."]}